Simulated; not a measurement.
{"material": "amorphous Si₅₉Mg₂₈Zr₈Y₅ oxynitride with 15% N", "nominal_atomic_percent": {"Mg": 10.87, "N": 9.18, "O": 52.01, "Si": 22.9, "Y": 1.94, "Zr": 3.1}, "how_its_cells_were_made": "The learned potential PET-MAD-S 1.6 cooled 6 melts of about 101 atoms (starting temperature 3600 to 4300 K) at 79 to 95 K/ps, with its pressure corrected to DFT's, to 45% of their starting temperature, and then to 300 K in a few ps. VASP, in r²SCAN+rVV10 without spin, then relaxed each glass's atoms and volume at 0 K. Springs kept the hot anions from pairing. So fast a quench leaves more disorder than a real glass has, and the composition may really crystallise or unmix.", "cell": "Number 2 of 6. One cell's values scatter about the glass's.", "atoms_in_the_cell": {"Mg": 11, "N": 8, "O": 52, "Si": 22, "Y": 2, "Zr": 3}, "structure": {"method": "A learned potential's quench, last relaxed in r²SCAN+rVV10 by our DFT code.", "cubic_cell_side_angstrom": 10.693, "positions_angstrom": {"Mg": [[0.71, 6.19, 0.89], [6.15, 4.18, 8.71], [6.82, 6.36, 6.02], [2.31, 4.38, 2.81], [4.85, 9.12, 7.97], [8.67, 7.91, 4.32], [10.63, 10.43, 8.33], [5.33, 6.38, 0.29], [1.41, 7.05, 8.82], [1.28, 3.76, 7.53], [3.18, 8.38, 2.62]], "N": [[9.0, 10.45, 6.66], [5.72, 9.97, 1.23], [2.33, 8.15, 4.81], [4.37, 5.22, 9.44], [8.22, 9.97, 1.64], [9.72, 1.91, 2.16], [2.28, 2.66, 6.07], [6.78, 1.75, 2.14]], "O": [[8.33, 1.0, 4.17], [3.91, 1.17, 0.79], [8.74, 5.76, 1.67], [4.46, 10.46, 9.38], [3.14, 9.39, 0.85], [1.28, 2.05, 0.74], [1.22, 5.65, 6.85], [10.56, 6.78, 4.87], [4.93, 7.8, 9.59], [9.72, 4.47, 5.75], [4.04, 4.62, 6.65], [1.38, 7.1, 2.61], [6.31, 5.44, 2.51], [2.99, 4.86, 4.5], [9.32, 6.71, 9.96], [10.35, 8.91, 3.75], [0.7, 10.0, 1.31], [0.6, 4.34, 1.91], [9.43, 6.47, 7.28], [7.16, 7.59, 0.59], [1.68, 10.36, 9.53], [1.29, 7.85, 10.62], [4.75, 2.69, 4.84], [4.03, 9.91, 3.82], [10.49, 1.66, 5.23], [9.59, 1.18, 9.17], [5.17, 6.68, 4.67], [8.06, 8.48, 8.37], [5.29, 6.89, 7.2], [6.75, 8.07, 3.05], [2.5, 3.13, 8.96], [9.87, 3.49, 10.64], [1.63, 5.39, 9.93], [3.04, 7.21, 7.84], [9.93, 3.6, 8.02], [1.86, 0.19, 4.75], [4.5, 7.08, 2.05], [3.23, 3.83, 0.71], [6.96, 5.34, 10.26], [1.17, 0.72, 7.24], [6.42, 10.13, 7.34], [3.64, 9.98, 6.57], [0.0, 8.39, 8.37], [7.77, 3.02, 9.04], [5.31, 2.23, 8.19], [8.16, 3.69, 3.43], [8.2, 2.31, 6.46], [8.0, 6.11, 4.3], [7.35, 4.73, 7.07], [2.94, 2.46, 2.78], [7.56, 8.22, 5.83], [7.07, 0.73, 10.2]], "Si": [[2.8, 2.31, 1.19], [3.57, 3.58, 5.48], [1.3, 1.34, 5.77], [4.36, 10.33, 0.27], [8.21, 2.16, 2.93], [1.62, 9.4, 0.11], [5.64, 6.8, 3.15], [9.03, 1.09, 5.67], [0.87, 7.77, 4.0], [6.95, 8.83, 1.61], [10.69, 2.97, 1.25], [3.0, 9.73, 5.1], [8.68, 3.84, 6.87], [10.46, 5.85, 6.18], [7.03, 0.48, 1.08], [8.07, 6.25, 0.22], [2.93, 4.42, 9.86], [9.36, 7.55, 8.51], [7.79, 9.33, 6.95], [7.88, 5.2, 3.0], [4.41, 6.67, 8.58], [9.33, 2.72, 9.32]], "Y": [[4.8, 1.28, 3.3], [3.13, 1.12, 8.19]], "Zr": [[3.49, 6.41, 5.91], [6.92, 1.24, 8.33], [10.0, 10.55, 2.48]]}}, "density": {"method": "The volume that VASP's r²SCAN+rVV10 gave after the learned potential's quench.", "known_error": "It was 4% from the measured density (root mean square) in 45 oxide glasses and dense films.", "g_per_cm3": 3.1}, "thermal_conductivity": {"method": "Calculated by the harmonic theory of Allen and Feldman, in r²SCAN+rVV10 without spin, by our plane-wave PAW DFT code. That relaxed the cell's atoms again at its volume, to 0.003 eV/Å, and found its force constants by perturbation theory, at 500 eV and Γ. They were interpolated to 4×4×4 wavevectors, with the long-ranged forces of the Born charges. A mode's diffusivity sums its couplings to the others by the heat flux, and we gave that sum's delta function a Gaussian's standard deviation of 1.4 meV, which is four spacings of the lower half of the modes. The modes have Bose–Einstein statistics, and the structure is frozen at every temperature. Anharmonicity, the long free paths of sound waves, any electrons' heat and a film's interfaces are left out.", "known_error": "It usually reads low, and it failed its check on films. For about 55 bulk oxide glasses at room temperature, it gave a median 0.8 of the measured value, and 0.65 to 1.1 for eight in ten. About a quarter of those were measured as diffusivities, which we multiplied by our own heat capacities. For 19 oxide and nitride films the median was 0.8 too, but that range was 0.5 to 1.6, and it predicted the changes between one laboratory's films no better than assuming none. In–Zn and In–Ga–Zn oxides read 0.45 to 0.75, and no oxide of Hf or Zr could be checked. Other temperatures are nearly unchecked, and the cold values can be much lower still, as Si₃N₄'s was at 100 K.", "at_300_k_w_per_m_k": 0.959, "along_x_y_and_z_at_300_k_w_per_m_k": [0.862, 1.04, 0.972], "by_temperature_w_per_m_k": {"100 K": 0.47, "150 K": 0.663, "200 K": 0.796, "250 K": 0.89, "300 K": 0.959, "400 K": 1.05, "500 K": 1.11, "600 K": 1.14}}, "dielectric_response": {"method": "Perturbation theory in r²SCAN+rVV10 by our DFT code, on a shifted 2×2×2 mesh, with the ions' part from the harmonic modes at Γ. One soft mode can dominate that part in a cell.", "known_error": "These weren't themselves checked against measurements. In 356 oxide cells both constants were a median 2% above those of a method in VASP, whose static constant erred by about 25% against measured oxides. That one was 1.6 to 1.8 times too high for five of nine films with much La or Zr, and only 0.4 to 0.6 of the four highest measured constants, those of Nb₂O₅, SrTa₂O₆, LaLuO₃ and a bismuth borate.", "electronic_dielectric_constant": 2.91, "static_dielectric_constant": 9.21, "mean_born_charges_e": {"Mg": 2.1, "N": -2.22, "O": -1.83, "Si": 3.16, "Y": 3.6, "Zr": 4.39}}, "run_times": ["r²SCAN+rVV10 relaxation, perturbation theory with a field and Allen–Feldman sums in our DFT code (98 atoms): 432 s on 16 vCPUs (AMD EPYC)."]}